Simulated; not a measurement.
{"material": "Ia-3 Y₂O₃(110) on P6₃/mmc Ti(10-11), which rearranged", "what": "A dielectric film's permittivity, and the inverse capacitance of its ideal interface, calculated in r²SCAN+rVV10", "check_against_measurements": "The interface capacitance from this method failed its check against measurements, so it is only an ideal, abrupt interface's and shouldn't be taken for a real device's. On six measured capacitors it did worse than guessing, being about 60 m²/F too low for two of amorphous Al₂O₃, for which sapphire stood in, and from 7 too low to 9 too high for the others. The permittivities were far better than guessing, but also missed the bars that were set beforehand: the static one through a few crystals with soft modes, and the electronic one narrowly.", "cell": {"method": "Both lattices are from r²SCAN+rVV10 in VASP, and the electrode is strained to fit the film. This is the pair's smallest fit, whose faces needn't be those that would grow. The learned potential PET-MAD, with D3's dispersion, relaxed 32 placings and chose the endings and how the two lie. r²SCAN+rVV10 in our DFT code then relaxed the stack to 0.01 eV/Å, within any symmetry that it nearly had, and with the electrode's last 3 Å held where that potential left it. The DFT runs have no spin. It wasn't searched for unstable modes, and nothing tests whether the two would react.", "film": {"bulk_lattice_lengths_A": [10.585, 10.585, 10.585], "atoms": 140, "thickness_between_outer_atoms_A": 25.2, "plane_at_the_interface_before_relaxing": "4 Y and 6 O"}, "electrode": {"bulk_lattice_lengths_A": [2.93, 2.93, 4.638], "atoms": 50, "thickness_between_outer_atoms_A": 9.6, "plane_at_the_interface_before_relaxing": "10 Ti", "strain_in_the_plane": "+2.2% and +0.1%"}, "shortest_distance_across": "1.99 Å, from the electrode's Ti to the film's O"}, "warnings": ["Some of these results are doubtful; see the notes after them."], "with_frozen_ions": {"method": "r²SCAN+rVV10, with electrons and then holes drawn in by a charged sheet over the film. The ions are frozen.", "program": "our DFT code", "no_value": "The gate changed the filling of the film's own levels by more than our limit, which is 2% of the added carriers, with both electrons and holes. That says nothing of a real stack's leakage, since this functional's gaps are too narrow and the levels may belong to the film's cut faces."}, "bulk_crystal": {"method": "The dielectric response of the film's bulk crystal in r²SCAN+rVV10, along the film's normal, at 0 K and in a fixed cell", "program": "our DFT code", "known_error": "Against measurements, the electronic value was 5% too high on average (41 crystals). The static one was a median of 5% off (43), but up to 60% too high where a mode is soft, and over three times too high in rutile.", "pressure_at_this_lattice_GPa": -0.1, "static_permittivity": 12.5, "electronic_permittivity": 3.78}, "structure": {"about": "As relaxed above. The first 140 atoms are the film's.", "cell_in_the_plane_A": [[9.167, 0.0], [-3.056, 8.643]], "symbols": "O Y O O Y Y O O Y O Y O O O Y Y O O O Y O Y O O Y Y O O Y O Y O O O Y Y O O O Y O Y O O Y Y O O Y O Y O O O Y Y O O O Y O Y O O Y Y O O Y O Y O O O Y Y O O O Y O Y O O Y Y O O Y O Y O O O Y Y O O O Y O Y O O Y Y O O Y O Y O O O Y Y O O O Y O Y O O Y Y O O Y O Y O O O Y Y O O O Y Ti Ti Ti Ti Ti Ti Ti Ti Ti Ti Ti Ti Ti Ti Ti Ti Ti Ti Ti Ti Ti Ti Ti Ti Ti Ti Ti Ti Ti Ti Ti Ti Ti Ti Ti Ti Ti Ti Ti Ti Ti Ti Ti Ti Ti Ti Ti Ti Ti Ti", "positions_A": "3.86 8.53 41.55; 7.31 4.49 41.35; -2.35 6.62 41.48; 3.53 1.55 41.31; 4.54 6.50 41.17; 1.49 2.16 41.15; -0.67 2.62 41.26; 2.34 6.24 40.96; 1.76 8.45 40.99; 5.27 4.30 40.93; 7.78 0.98 39.83; 2.13 3.47 39.60; -0.93 5.10 39.53; 0.92 0.86 39.55; -1.76 7.27 39.44; 4.33 2.90 39.53; 0.43 7.66 39.30; 5.08 7.39 39.26; 5.59 1.04 39.30; 1.30 5.54 39.19; 5.32 4.18 37.89; 1.26 2.27 37.77; 8.11 2.09 37.82; 2.53 6.59 37.62; 4.53 -0.03 37.55; 7.57 4.28 37.53; 3.46 1.98 37.50; -2.12 6.49 37.31; 4.73 6.31 37.32; 0.68 4.36 37.23; 4.71 3.06 35.96; 0.42 7.53 35.85; 0.93 1.22 35.84; 5.57 0.91 35.76; 7.77 1.32 35.71; 1.67 5.65 35.68; 5.06 7.75 35.60; 6.90 3.48 35.53; 3.86 5.09 35.52; -1.79 7.66 35.44; 0.80 4.28 34.13; 4.32 0.11 34.06; 3.71 2.36 34.06; 6.78 6.12 33.90; 1.46 2.12 33.81; 4.52 6.44 33.82; 2.27 6.77 33.73; 8.37 1.89 33.59; -1.39 4.14 33.57; 2.13 -0.03 33.49; 1.66 5.22 32.19; 5.19 7.80 32.11; 5.19 0.77 32.10; 3.99 5.14 32.02; 4.32 2.92 31.95; -1.79 7.24 31.95; 6.52 3.34 31.86; 2.00 3.02 31.79; -0.54 5.36 31.78; 7.38 1.18 31.71; -0.79 8.52 30.39; 4.32 6.58 30.32; 2.00 6.40 30.31; -0.54 2.26 30.16; -1.59 4.28 30.08; 4.52 -0.04 30.08; 6.52 6.30 29.99; 3.99 2.17 29.84; 1.67 1.98 29.83; 6.78 0.05 29.76; -1.39 7.38 28.45; 6.52 3.20 28.37; 3.99 5.55 28.36; -0.54 5.22 28.28; 1.66 5.64 28.21; 7.78 1.32 28.21; 2.00 3.43 28.12; 0.80 7.80 28.05; 0.80 0.77 28.04; 4.32 3.34 27.96; 3.86 8.60 26.65; 7.38 4.42 26.58; -2.39 6.67 26.57; 3.72 1.80 26.41; 4.52 6.44 26.34; 1.47 2.13 26.33; -0.79 2.44 26.25; 2.27 6.21 26.10; 1.67 8.47 26.10; 5.19 4.29 26.01; 7.78 0.90 24.71; 2.13 3.48 24.62; -0.92 5.08 24.62; 0.93 0.82 24.53; -1.79 7.25 24.48; 4.32 2.92 24.47; 0.42 7.67 24.39; 5.05 7.34 24.31; 5.58 1.05 24.30; 1.27 5.51 24.22; 5.32 4.19 22.91; 1.27 2.28 22.82; 8.11 2.08 22.83; 2.53 6.58 22.67; 4.53 -0.04 22.60; -1.59 4.29 22.60; 3.47 1.98 22.51; -2.13 6.49 22.38; 4.73 6.30 22.35; 0.66 4.38 22.25; 4.71 3.06 20.97; 0.42 7.52 20.91; 0.92 1.31 20.83; 5.57 0.92 20.81; 7.77 1.33 20.73; 1.69 5.65 20.72; 5.07 7.74 20.62; 6.92 3.50 20.56; 3.87 5.08 20.57; -1.78 7.72 20.54; 0.83 4.37 19.03; 4.31 0.11 19.11; 3.65 2.40 19.08; 6.89 6.16 18.96; 1.46 2.15 18.74; 4.56 6.40 18.83; 2.36 6.81 18.86; 8.39 1.96 18.65; -1.37 4.17 18.62; 2.10 0.03 18.68; 1.64 5.49 17.21; 5.19 7.74 17.22; 5.32 0.80 17.27; 3.84 5.29 16.77; 4.40 2.99 17.05; -1.70 7.38 17.13; 6.49 3.53 17.01; 1.97 3.28 16.31; -0.52 5.11 16.34; 7.42 1.15 16.89; -0.43 7.69 6.00; 4.28 1.41 6.43; 1.43 7.73 8.01; 6.16 1.47 8.48; 3.94 1.00 10.21; 0.72 6.83 10.73; 6.08 1.06 12.05; 0.32 8.65 12.93; 0.13 6.45 14.68; 4.61 0.06 15.56; 2.01 5.96 6.00; 3.67 8.32 6.43; 3.88 6.01 8.01; 5.55 8.39 8.48; 3.34 7.82 10.25; 3.20 5.13 10.71; 5.28 7.91 12.27; 2.74 7.09 13.38; 3.07 4.49 14.72; 4.77 6.67 15.45; 4.46 4.23 6.00; 6.12 6.59 6.43; 6.32 4.28 8.01; -1.17 6.66 8.48; 5.86 6.16 10.22; 5.60 3.39 10.65; -1.52 6.20 12.48; 5.06 5.12 13.01; 5.02 2.29 14.03; 6.88 4.66 15.31; 0.18 0.78 6.00; 1.84 3.13 6.43; 2.04 0.82 8.01; 3.71 3.20 8.48; 1.54 2.78 10.20; -1.65 8.51 10.70; 3.33 2.95 12.32; 0.80 1.81 12.72; -2.11 8.13 14.23; 2.47 1.69 15.00; 6.90 2.50 6.00; -0.60 4.86 6.43; -0.40 2.55 8.01; 1.27 4.93 8.48; -0.87 4.44 10.27; 8.19 1.55 10.57; 1.06 4.69 12.53; 7.55 3.45 12.91; 7.77 1.08 14.11; 0.26 3.48 15.04"}, "notes_on_the_results": {"warnings": ["The electrode's bonds have changed by 0.16 Å rms since it was joined, so it may no longer have the named structure."]}, "run_times": ["structure search with the learned potential PET-MAD and D3 (190 atoms): 368 s on 16 vCPUs (Intel Xeon).", "r²SCAN+rVV10 relaxation of the stack in our DFT code (190 atoms): 1,030 s on 32 vCPUs (AMD EPYC).", "r²SCAN+rVV10 gating of the stack with frozen ions in our DFT code, 2 runs (190 atoms): 959 to 1,039 s each on 32 vCPUs (AMD EPYC).", "r²SCAN+rVV10 dielectric response of the bulk crystal in our DFT code (40 atoms): 96 s on 32 vCPUs (AMD EPYC)."]}